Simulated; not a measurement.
{"series": "On surfaces of ZrF₄, HI hands one I to a metal atom, and leaves with one of the surface's halogen atoms", "what_changes": "the face or the site", "about": "These values are gathered from the members' own records, and the series may have further members that aren't given here. A pair of members is compared in the methods that have both. The methods disagree on it if two put it in opposite orders, each by more than any stated margin, and it's otherwise too close to tell if one is within that margin. Signs are counted likewise. A percentage is null where the mean size is within the margin. Agreement between methods doesn't show that they're right.", "quantities": [{"quantity": "the barrier from the lowest earlier minimum on the surface to the saddle, in eV", "methods_and_checks": ["A model of a step in thermal atomic layer etching. Materials and reagents are varied systematically, so this pair needn't be a known or workable etch. A star marks what is bound to the surface. Each gas is the one written molecule, though some would condense or form dimers, as those of Al and Ga do strongly. Plane-wave PAW DFT on slabs in the DFT code, with no zero-point terms. A learned potential proposed the structures, r²SCAN+rVV10 converged them, and any other method is a single point on those. This sort missed our check against the temperatures at which chlorosilanes begin to exchange Cl for F on fluoride powders, which tests only an order. Over 14 cases, the path's highest point over the free reagent in r²SCAN+rVV10 put 16 of 22 like pairs (73%) in the measured order, where the mark was 75% and chance gives 50%. No other reagent or sort of surface was tested. Si(CH₃)₄, which doesn't react, lay above SiCl₄ on 5 of the 5 fluorides that have both values, where the mark was 5 of 6. No single step's measured barrier was found. RPBE has no dispersion term, so can put a state that dispersion binds, as it does a large adsorbed molecule, far too high. The methods' agreement is therefore also counted without it. A search with twice the effort and another seed led DFT to a highest saddle or a product over 0.1 eV lower in 8 of 28 repeated cases (by up to 1.19 eV), and to another sort of outcome in 3. On bare oxides alone, it found a lower one in 4 of 7. "], "members": [{"member": "β-ZrF₄(100)", "note": "F* + HI → I* + HF. H goes to a terminal F of the same Zr atom. In r²SCAN+rVV10 this path's own products lie 0.3 eV above the saddle. In r²SCAN+rVV10 another proposed path, which wasn't followed, has a saddle 0.2 eV lower. Its own record lists a doubt.", "r²SCAN+rVV10": 0.68, "HSE06-D3(BJ)": 0.72, "rev-vdW-DF2": 0.62, "RPBE": 0.43, "ωB97M-V": 0.86}, {"member": "β-ZrF₄(100) with one added ZrF₄ unit", "note": "F* + HI → I* + HF. H goes to a terminal F that isn't bonded to that Zr atom. In r²SCAN+rVV10 this path's own products lie 0.6 eV above the saddle. Its starting surface lies 0.1 eV above its lowest form. Its own record lists a doubt. It counts from the gas bound at another site. Its saddle is very loose, or another motion's.", "r²SCAN+rVV10": 0.43, "HSE06-D3(BJ)": 0.29, "rev-vdW-DF2": 0.25, "RPBE": -0.27, "ωB97M-V": 0.53}], "agreement": {"margin": 0.03, "all methods but RPBE": {"on_each_member's_sign": {"agree": 2, "disagree": 0}, "on_each_pair's_order": {"agree": 1, "disagree": 0}}, "all methods": {"on_each_member's_sign": {"agree": 1, "disagree": 1}, "on_each_pair's_order": {"agree": 1, "disagree": 0}}, "HSE06-D3(BJ) against r²SCAN+rVV10": {"on_each_member's_sign": {"agree": 2, "disagree": 0}, "on_each_pair's_order": {"agree": 1, "disagree": 0}, "mean_difference": -0.05, "mean_absolute_difference_as_percent_of_the_mean_size": 16.2, "mean_absolute_difference_in_changes_between_members_as_percent_of_their_mean_size": 72.0}, "rev-vdW-DF2 against r²SCAN+rVV10": {"on_each_member's_sign": {"agree": 2, "disagree": 0}, "on_each_pair's_order": {"agree": 1, "disagree": 0}, "mean_difference": -0.12, "mean_absolute_difference_as_percent_of_the_mean_size": 21.6, "mean_absolute_difference_in_changes_between_members_as_percent_of_their_mean_size": 48.0}, "ωB97M-V against r²SCAN+rVV10": {"on_each_member's_sign": {"agree": 2, "disagree": 0}, "on_each_pair's_order": {"agree": 1, "disagree": 0}, "mean_difference": 0.14, "mean_absolute_difference_as_percent_of_the_mean_size": 25.2, "mean_absolute_difference_in_changes_between_members_as_percent_of_their_mean_size": 32.0}, "RPBE against r²SCAN+rVV10": {"on_each_member's_sign": {"agree": 1, "disagree": 1}, "on_each_pair's_order": {"agree": 1, "disagree": 0}, "mean_difference": -0.475, "mean_absolute_difference_as_percent_of_the_mean_size": 85.6, "mean_absolute_difference_in_changes_between_members_as_percent_of_their_mean_size": 180.0}}}, {"quantity": "the saddle's energy from the gas, in eV", "methods_and_checks": ["A model of a step in thermal atomic layer etching. Materials and reagents are varied systematically, so this pair needn't be a known or workable etch. A star marks what is bound to the surface. Each gas is the one written molecule, though some would condense or form dimers, as those of Al and Ga do strongly. Plane-wave PAW DFT on slabs in the DFT code, with no zero-point terms. A learned potential proposed the structures, r²SCAN+rVV10 converged them, and any other method is a single point on those. This sort missed our check against the temperatures at which chlorosilanes begin to exchange Cl for F on fluoride powders, which tests only an order. Over 14 cases, the path's highest point over the free reagent in r²SCAN+rVV10 put 16 of 22 like pairs (73%) in the measured order, where the mark was 75% and chance gives 50%. No other reagent or sort of surface was tested. Si(CH₃)₄, which doesn't react, lay above SiCl₄ on 5 of the 5 fluorides that have both values, where the mark was 5 of 6. No single step's measured barrier was found. RPBE has no dispersion term, so can put a state that dispersion binds, as it does a large adsorbed molecule, far too high. The methods' agreement is therefore also counted without it. A search with twice the effort and another seed led DFT to a highest saddle or a product over 0.1 eV lower in 8 of 28 repeated cases (by up to 1.19 eV), and to another sort of outcome in 3. On bare oxides alone, it found a lower one in 4 of 7. "], "members": [{"member": "β-ZrF₄(100)", "note": "F* + HI → I* + HF. H goes to a terminal F of the same Zr atom. In r²SCAN+rVV10 this path's own products lie 0.3 eV above the saddle. In r²SCAN+rVV10 another proposed path, which wasn't followed, has a saddle 0.2 eV lower. Its own record lists a doubt.", "r²SCAN+rVV10": 0.06, "HSE06-D3(BJ)": 0.14, "rev-vdW-DF2": 0.19, "RPBE": 0.72, "ωB97M-V": 0.26}, {"member": "β-ZrF₄(100) with one added ZrF₄ unit", "note": "F* + HI → I* + HF. H goes to a terminal F that isn't bonded to that Zr atom. In r²SCAN+rVV10 this path's own products lie 0.6 eV above the saddle. Its starting surface lies 0.1 eV above its lowest form. Its own record lists a doubt. Its saddle is very loose, or another motion's.", "r²SCAN+rVV10": -0.16, "HSE06-D3(BJ)": -0.28, "rev-vdW-DF2": -0.16, "RPBE": 0.05, "ωB97M-V": -0.03}], "agreement": {"margin": 0.03, "all methods but RPBE": {"on_each_member's_sign": {"agree": 1, "disagree": 0, "too_close_to_tell": 1}, "on_each_pair's_order": {"agree": 1, "disagree": 0}}, "all methods": {"on_each_member's_sign": {"agree": 1, "disagree": 1}, "on_each_pair's_order": {"agree": 1, "disagree": 0}}, "HSE06-D3(BJ) against r²SCAN+rVV10": {"on_each_member's_sign": {"agree": 2, "disagree": 0}, "on_each_pair's_order": {"agree": 1, "disagree": 0}, "mean_difference": -0.02, "mean_absolute_difference_as_percent_of_the_mean_size": 90.9, "mean_absolute_difference_in_changes_between_members_as_percent_of_their_mean_size": 90.9}, "rev-vdW-DF2 against r²SCAN+rVV10": {"on_each_member's_sign": {"agree": 2, "disagree": 0}, "on_each_pair's_order": {"agree": 1, "disagree": 0}, "mean_difference": 0.065, "mean_absolute_difference_as_percent_of_the_mean_size": 59.1, "mean_absolute_difference_in_changes_between_members_as_percent_of_their_mean_size": 59.1}, "ωB97M-V against r²SCAN+rVV10": {"on_each_member's_sign": {"agree": 1, "disagree": 0, "too_close_to_tell": 1}, "on_each_pair's_order": {"agree": 1, "disagree": 0}, "mean_difference": 0.165, "mean_absolute_difference_as_percent_of_the_mean_size": 150.0, "mean_absolute_difference_in_changes_between_members_as_percent_of_their_mean_size": 31.8}, "RPBE against r²SCAN+rVV10": {"on_each_member's_sign": {"agree": 1, "disagree": 1}, "on_each_pair's_order": {"agree": 1, "disagree": 0}, "mean_difference": 0.435, "mean_absolute_difference_as_percent_of_the_mean_size": 395.5, "mean_absolute_difference_in_changes_between_members_as_percent_of_their_mean_size": 204.5}}}, {"quantity": "the adsorption energy, in eV", "methods_and_checks": ["A model of a step in thermal atomic layer etching. Materials and reagents are varied systematically, so this pair needn't be a known or workable etch. A star marks what is bound to the surface. Each gas is the one written molecule, though some would condense or form dimers, as those of Al and Ga do strongly. Plane-wave PAW DFT on slabs in the DFT code, with no zero-point terms. A learned potential proposed the structures, r²SCAN+rVV10 converged them, and any other method is a single point on those. This sort missed our check against the temperatures at which chlorosilanes begin to exchange Cl for F on fluoride powders, which tests only an order. Over 14 cases, the path's highest point over the free reagent in r²SCAN+rVV10 put 16 of 22 like pairs (73%) in the measured order, where the mark was 75% and chance gives 50%. No other reagent or sort of surface was tested. Si(CH₃)₄, which doesn't react, lay above SiCl₄ on 5 of the 5 fluorides that have both values, where the mark was 5 of 6. No single step's measured barrier was found. RPBE has no dispersion term, so can put a state that dispersion binds, as it does a large adsorbed molecule, far too high. The methods' agreement is therefore also counted without it. A search with twice the effort and another seed led DFT to a highest saddle or a product over 0.1 eV lower in 8 of 28 repeated cases (by up to 1.19 eV), and to another sort of outcome in 3. On bare oxides alone, it found a lower one in 4 of 7. "], "members": [{"member": "β-ZrF₄(100)", "note": "F* + HI → I* + HF. Its own record lists a doubt.", "r²SCAN+rVV10": -0.61, "HSE06-D3(BJ)": -0.59, "rev-vdW-DF2": -0.43, "RPBE": 0.29, "ωB97M-V": -0.6}, {"member": "β-ZrF₄(100) with one added ZrF₄ unit", "note": "F* + HI → I* + HF. Its starting surface lies 0.1 eV above its lowest form. Its own record lists a doubt.", "r²SCAN+rVV10": -0.59, "HSE06-D3(BJ)": -0.57, "rev-vdW-DF2": -0.4, "RPBE": 0.32, "ωB97M-V": -0.56}], "agreement": {"margin": 0.03, "all methods but RPBE": {"on_each_member's_sign": {"agree": 2, "disagree": 0}, "on_each_pair's_order": {"agree": 0, "disagree": 0, "too_close_to_tell": 1}}, "all methods": {"on_each_member's_sign": {"agree": 0, "disagree": 2}, "on_each_pair's_order": {"agree": 0, "disagree": 0, "too_close_to_tell": 1}}, "HSE06-D3(BJ) against r²SCAN+rVV10": {"on_each_member's_sign": {"agree": 2, "disagree": 0}, "on_each_pair's_order": {"agree": 0, "disagree": 0, "too_close_to_tell": 1}, "mean_difference": 0.02, "mean_absolute_difference_as_percent_of_the_mean_size": 3.3, "mean_absolute_difference_in_changes_between_members_as_percent_of_their_mean_size": null}, "rev-vdW-DF2 against r²SCAN+rVV10": {"on_each_member's_sign": {"agree": 2, "disagree": 0}, "on_each_pair's_order": {"agree": 0, "disagree": 0, "too_close_to_tell": 1}, "mean_difference": 0.185, "mean_absolute_difference_as_percent_of_the_mean_size": 30.8, "mean_absolute_difference_in_changes_between_members_as_percent_of_their_mean_size": null}, "ωB97M-V against r²SCAN+rVV10": {"on_each_member's_sign": {"agree": 2, "disagree": 0}, "on_each_pair's_order": {"agree": 0, "disagree": 0, "too_close_to_tell": 1}, "mean_difference": 0.02, "mean_absolute_difference_as_percent_of_the_mean_size": 3.3, "mean_absolute_difference_in_changes_between_members_as_percent_of_their_mean_size": null}, "RPBE against r²SCAN+rVV10": {"on_each_member's_sign": {"agree": 0, "disagree": 2}, "on_each_pair's_order": {"agree": 0, "disagree": 0, "too_close_to_tell": 1}, "mean_difference": 0.905, "mean_absolute_difference_as_percent_of_the_mean_size": 150.8, "mean_absolute_difference_in_changes_between_members_as_percent_of_their_mean_size": null}}}, {"quantity": "the reaction energy, in eV", "methods_and_checks": ["A model of a step in thermal atomic layer etching. Materials and reagents are varied systematically, so this pair needn't be a known or workable etch. A star marks what is bound to the surface. Each gas is the one written molecule, though some would condense or form dimers, as those of Al and Ga do strongly. Plane-wave PAW DFT on slabs in the DFT code, with no zero-point terms. A learned potential proposed the structures, r²SCAN+rVV10 converged them, and any other method is a single point on those. This sort missed our check against the temperatures at which chlorosilanes begin to exchange Cl for F on fluoride powders, which tests only an order. Over 14 cases, the path's highest point over the free reagent in r²SCAN+rVV10 put 16 of 22 like pairs (73%) in the measured order, where the mark was 75% and chance gives 50%. No other reagent or sort of surface was tested. Si(CH₃)₄, which doesn't react, lay above SiCl₄ on 5 of the 5 fluorides that have both values, where the mark was 5 of 6. No single step's measured barrier was found. RPBE has no dispersion term, so can put a state that dispersion binds, as it does a large adsorbed molecule, far too high. The methods' agreement is therefore also counted without it. A search with twice the effort and another seed led DFT to a highest saddle or a product over 0.1 eV lower in 8 of 28 repeated cases (by up to 1.19 eV), and to another sort of outcome in 3. On bare oxides alone, it found a lower one in 4 of 7. "], "members": [{"member": "β-ZrF₄(100)", "note": "F* + HI → I* + HF. Its own record lists a doubt.", "r²SCAN+rVV10": 0.37, "HSE06-D3(BJ)": 0.22, "rev-vdW-DF2": 0.41, "RPBE": 0.6, "ωB97M-V": 0.42}, {"member": "β-ZrF₄(100) with one added ZrF₄ unit", "note": "F* + HI → I* + HF. The surfaces before and after are each in the lowest form that was found with the ligand on that atom, and not the path's own. In that form, 1 of the surface's own F has gone to a new site, and that state's energy includes this, on which the methods can differ much. Any moves count from a rebuilt surface, 0.06 eV below the prepared one in r²SCAN+rVV10, in which the Zr atom has 6 F as neighbours. r²SCAN+rVV10 chose those forms, and in rev-vdW-DF2, RPBE and HSE06-D3(BJ) the path's own starting surface is lower, and in RPBE the path's own product is lower. Its own record lists a doubt. In the surface's settled form a ligand bridges two atoms.", "r²SCAN+rVV10": 0.28, "rev-vdW-DF2": 0.24, "RPBE": 0.24, "HSE06-D3(BJ)": 0.03, "ωB97M-V": 0.31}], "agreement": {"margin": 0.03, "all methods but RPBE": {"on_each_member's_sign": {"agree": 1, "disagree": 0, "too_close_to_tell": 1}, "on_each_pair's_order": {"agree": 1, "disagree": 0}}, "all methods": {"on_each_member's_sign": {"agree": 1, "disagree": 0, "too_close_to_tell": 1}, "on_each_pair's_order": {"agree": 1, "disagree": 0}}, "HSE06-D3(BJ) against r²SCAN+rVV10": {"on_each_member's_sign": {"agree": 1, "disagree": 0, "too_close_to_tell": 1}, "on_each_pair's_order": {"agree": 1, "disagree": 0}, "mean_difference": -0.2, "mean_absolute_difference_as_percent_of_the_mean_size": 61.5, "mean_absolute_difference_in_changes_between_members_as_percent_of_their_mean_size": 111.1}, "rev-vdW-DF2 against r²SCAN+rVV10": {"on_each_member's_sign": {"agree": 2, "disagree": 0}, "on_each_pair's_order": {"agree": 1, "disagree": 0}, "mean_difference": 0.0, "mean_absolute_difference_as_percent_of_the_mean_size": 12.3, "mean_absolute_difference_in_changes_between_members_as_percent_of_their_mean_size": 88.9}, "ωB97M-V against r²SCAN+rVV10": {"on_each_member's_sign": {"agree": 2, "disagree": 0}, "on_each_pair's_order": {"agree": 1, "disagree": 0}, "mean_difference": 0.04, "mean_absolute_difference_as_percent_of_the_mean_size": 12.3, "mean_absolute_difference_in_changes_between_members_as_percent_of_their_mean_size": 22.2}, "RPBE against r²SCAN+rVV10": {"on_each_member's_sign": {"agree": 2, "disagree": 0}, "on_each_pair's_order": {"agree": 1, "disagree": 0}, "mean_difference": 0.095, "mean_absolute_difference_as_percent_of_the_mean_size": 41.5, "mean_absolute_difference_in_changes_between_members_as_percent_of_their_mean_size": 300.0}}}]}